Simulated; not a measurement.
{"formula": "Sr3Cu2Ga4", "space_group": "C2/m", "property": "electric field gradients and quadrupole couplings", "method": {"name": "r²SCAN", "program": "dft", "known_error": "These runs use the DFT code's usual PAW data, as the ground state did."}, "notes": ["The gradients are for atoms at rest. Vzz is the tensor's principal value of largest size. A coupling is the size of eQVzz/h, for the isotope's tabulated quadrupole moment Q (Stone, IAEA, INDC(NDS)-0833, 2021). A site's number counts its element's sites in the structure's order.", "The gradients are those of the magnetic state, whose order, uneven filling of the orbitals or slight distortion can give a site a gradient or an asymmetry that the structure's symmetry forbids. Where it makes a site's atoms differ, the largest is given. An NQR line leaves out the hyperfine field of that order, which would split it."], "caution": "Some of these results are doubtful; see the notes after them.", "values": {"sites": {"Sr1": {"Vzz_1e21_V_per_m2": -3.11, "asymmetry": 0.66, "isotope": "87Sr", "quadrupole_coupling_size_MHz": 23.0, "highest_NQR_line_MHz": 3.69}, "Sr2": {"Vzz_1e21_V_per_m2": -2.6, "asymmetry": 0.46, "isotope": "87Sr", "quadrupole_coupling_size_MHz": 19.2, "highest_NQR_line_MHz": 3.14}, "Cu": {"Vzz_1e21_V_per_m2": 5.68, "asymmetry": 0.28, "Vzz_axis": "at 89° to its shortest bond (to Ga)", "isotope": "63Cu", "quadrupole_coupling_size_MHz": 30.2, "highest_NQR_line_MHz": 15.3}, "Ga1": {"Vzz_1e21_V_per_m2": 5.46, "asymmetry": 0.44, "isotope": "69Ga", "quadrupole_coupling_size_MHz": 22.6, "highest_NQR_line_MHz": 11.7}, "Ga2": {"Vzz_1e21_V_per_m2": 7.37, "asymmetry": 0.2, "isotope": "69Ga", "quadrupole_coupling_size_MHz": 30.5, "highest_NQR_line_MHz": 15.3}}}, "structure": {"cell": {"a": 11.779, "b": 4.293, "c": 8.832, "beta": 99.16}, "sites": [["Sr", "2a", 0, 0, 0], ["Sr", "4i", 0.3307, 0, 0.3341], ["Cu", "4i", 0.3888, 0, 0.7225], ["Ga", "4i", 0.0557, 0, 0.3875], ["Ga", "4i", 0.2787, 0, 0.9413]], "relaxed_in": "r²SCAN", "starting_structure": "a calculated one from the Alexandria database"}, "ground_state": {"method": "r²SCAN", "program": "dft", "energy_above_hull_meV_per_atom": 51, "magnetic_order": "antiferromagnetic"}, "notes_on_the_results": {"notes": ["By Löwdin's projections in the DFT code, Cu's d orbitals hold 9.73 electrons, and dxy + dx²−y² − (dxz + dyz)/2 − dz² is −0.05, with z along the axis of Vzz. These counts move charge from anions to cations, so they compare only between sites with like neighbours, and to about 0.03 electron. A positive imbalance makes Vzz more positive, but uneven p orbitals, which aren't counted, often outweigh it.", "At Sr1, Sr2, Ga1 and Ga2, a coarser mesh of k-points may change the gradient by up to a quarter, or by 0.04 × 10²¹ V/m² where it is small.", "The remaining notes are on the crystal's structure and ground state.", "Only some starts reach its moments, and DFT often gives such a metal moments that the real one lacks, so this one's may not be real."]}, "run_times": {"this_property": ["r²SCAN single point with electric field gradients (9 atoms, 1,920 k-points, spin-polarised): 8.3 min on 16 vCPUs (Intel Xeon).", "r²SCAN single point with electric field gradients on a coarser k-mesh as a check (9 atoms, 810 k-points, spin-polarised): 1.8 min on 16 vCPUs (Intel Xeon).", "r²SCAN single point, 2 runs (9 atoms, 450 k-points, spin-polarised): 2.1 to 3.1 min each on 16 vCPUs (AMD EPYC).", "Together these used 4.1 vCPU-hours."]}}